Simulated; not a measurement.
{"formula": "Ca2Rh4ZnGa3", "space_group": "P-4m2", "property": "optical response and colour of a metal", "method": {"name": "r²SCAN", "program": "dft", "known_error": "In our tests on 21 metals, its reflectance near 633 nm missed the measured one by 4 percentage points in the median, but by 19 to 28 in copper, TiN and AuAl₂, and in an earlier test by 38 in VN."}, "notes": ["The spectrum is that of independent particles, without local fields or spin–orbit coupling. The free electrons' damping isn't calculated, but taken as 0.1 eV. The transitions between bands are smeared by 0.1 eV, and their lifetimes, which would smooth peaks and dips, are left out.", "A reflectance is a flat surface's at normal incidence, and the colour is that of its mirror reflection in daylight. They and ε are means over polarisations. The film is free-standing and has that mean ε, and the sunlight is AM1.5G. The sphere is far smaller than the wavelength, and a value for a range is a mean over photon energy.", "The lowest plasmon is taken as the first energy at which ε₁ rises through zero with an ε₂ under 2, or under 5 if that zero is sharp. The strongest peak of energy loss can lie far higher. Over 8 eV ε₁ often grazes zero, so the plasmon can be many eV wide, and another zero could have counted. Its energy hasn't been tested against measurement."], "structure": {"cell": {"a": 4.272, "c": 9.841}, "sites": [["Ca", "2g", 0, 0.5, 0.2407], ["Rh", "1a", 0, 0, 0], ["Rh", "1b", 0.5, 0.5, 0], ["Rh", "2g", 0, 0.5, 0.6265], ["Zn", "1c", 0.5, 0.5, 0.5], ["Ga", "1d", 0, 0, 0.5], ["Ga", "2g", 0, 0.5, 0.8755]], "relaxed_in": "r²SCAN", "starting_structure": "a calculated one from the Alexandria database"}, "values": {"unscreened_plasma_energy_of_free_electrons_eV": 3.71, "least_unscreened_plasma_energy_over_polarisations_eV": 3.0, "polarisation_of_plasmon_and_onset": "across c", "lowest_plasmon_eV": 12.97, "interband_onset_eV": null, "reflectance_percent": {"450 nm": 55, "550 nm": 58, "633 nm": 61, "650 nm": 62}, "permittivity_at_633_nm": {"ε1": -7.5, "ε2": 18}, "interband_ε2": {"0.5 eV": 80, "0.75 eV": 56, "1 eV": 42, "1.25 eV": 28, "1.5 eV": 25, "2 eV": 17, "3 eV": 9.2, "5 eV": 4.2}, "plasmonic_quality_−ε1/ε2_at_633_nm": 0.41, "colour_CIELAB": {"L*": 81, "a*": 1, "b*": 4, "C*": 4}, "sunlight_absorbed_by_an_opaque_piece_percent": 37, "daylight_through_a_10_nm_film_percent": 28, "width_of_hyperbolic_range_eV": 0.0, "absorption_of_a_small_sphere_in_water_um2_per_um3": {"400 to 700 nm": 21, "700 to 1350 nm": 5.2}, "mean_interband_ε2_from_800_to_2500_nm": 44}, "ground_state": {"method": "r²SCAN", "program": "dft", "energy_above_hull_meV_per_atom": 28, "magnetic_order": "none"}, "notes_on_the_results": {"notes": ["The free electrons' plasma energy is 3.71 eV (4.0 across c and 3.0 along c). The plasmon is given for light polarised across c, where the crystal conducts best. That polarisation's ε₁ first rises through zero at 5.59 eV, but with an ε₂ of 3.1 that is too damped to count as a plasmon. With such a loss a zero counts only if its width is under a fifth of its energy, and this one's width is 1.97 eV. The lowest zero that is sharp, or has little loss, is the plasmon at 12.97 eV.", "For light polarised across c, the ε₂ of the transitions between bands is already over 1 at 0.3 eV, the lowest energy that is looked at, so no onset is given. A clear window, in which it stays under 1 just above the plasmon, is looked for only where the plasmon lies under 5 eV.", "At 633 nm, depending on the polarisation, it reflects 59% across c and 66% along c, a contrast of 7 points.", "The absorption of a small sphere of it in water has no strong, clear peak between 0.5 and 5 eV, but rises to 86 μm² per μm³ by 5 eV. The sphere's plasmon needs ε₁ near −3.5 and a small ε₂.", "From 5.59 eV to 6.60 eV, ε₁ is negative for one polarisation and positive for another, and that is the widest of several such stretches. But to count as hyperbolic it has to be larger in size than ε₂ in both, and no such range is 0.05 eV wide. Within that stretch it comes nearest at 5.75 eV, where ε is 0.47 + 3.1i across c and −0.59 + 4.1i along c."]}, "run_times": {"this_property": ["r²SCAN single point with independent-particle optics (10 atoms, 294 k-points, 147-point k-mesh for the optics, 154 bands, k·p interpolation between the k-points): 1.7 min on 4 vCPUs (AMD EPYC)."]}}